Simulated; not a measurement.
{"formula": "Li2TiF6", "space_group": "P4_2/mnm", "property": "infrared spectrum", "method": {"name": "r²SCAN, from the harmonic vibrations at Γ and the Born charges", "program": "dft", "known_error": "In our tests of r²SCAN on 200 measured infrared and Raman lines of 41 crystals, half of the frequencies were within 1.6% and nine in ten within 7%, soft ones worst, but no intensity was compared with a measurement."}, "notes": ["By symmetry, the optical modes are 4A1g + 2B1g + 4B2g + 6Eg, seen in Raman spectra alone; 4A2u + 8Eu, seen in infrared spectra alone; and A1u + 2A2g + 5B1u + B2u, seen in neither.", "Only a few kinds of bond are examined in naming a mode's motion, so it may also stretch others.", "The lines are at their harmonic, transverse frequencies. Stability away from Γ wasn't calculated. Intensities are areas, averaged over directions and for a mole of the formula as it's written. A relative one has the largest as 100, and is null where symmetry forbids the line. Brackets give the direction of the field that is absorbed. Only the main shares of the kinetic energy are given.", "The remaining notes are on the crystal's structure and ground state.", "The gap of a halide in r²SCAN is typically 25 to 35% too narrow, by our tests."], "values": {"infrared_active_lines": 12, "strongest_line_cm-1": 525, "its_intensity_km_per_mol": 1062, "total_intensity_km_per_mol": 3936, "highest_polar_longitudinal_frequency_cm-1": 719, "lines": [{"frequency_cm-1": 69, "symmetry": "B1g", "relative_intensity": null, "raman_active": true, "kinetic_energy": "F 100%", "motion": "turns TiF₆ groups"}, {"frequency_cm-1": 88, "symmetry": "Eu (⊥ c)", "relative_intensity": 0, "raman_active": false, "kinetic_energy": "F 55%, Ti 38%", "motion": "shifts TiF₆ groups"}, {"frequency_cm-1": 115, "symmetry": "A2g", "relative_intensity": null, "raman_active": false, "kinetic_energy": "F 100%", "motion": "turns TiF₆ groups"}, {"frequency_cm-1": 146, "symmetry": "B1u", "relative_intensity": null, "raman_active": false, "kinetic_energy": "F 61%, Ti 38%", "motion": "shifts TiF₆ groups"}, {"frequency_cm-1": 149, "symmetry": "Eg", "relative_intensity": null, "raman_active": true, "kinetic_energy": "F 94%", "motion": "turns TiF₆ groups"}, {"frequency_cm-1": 165, "symmetry": "A1u", "relative_intensity": null, "raman_active": false, "kinetic_energy": "F 100%", "motion": "bends TiF₆ groups"}, {"frequency_cm-1": 183, "symmetry": "Eg", "relative_intensity": null, "raman_active": true, "kinetic_energy": "F 95%", "motion": "turns TiF₆ groups"}, {"frequency_cm-1": 213, "symmetry": "B2u", "relative_intensity": null, "raman_active": false, "kinetic_energy": "F 100%", "motion": "bends TiF₆ groups"}, {"frequency_cm-1": 213, "symmetry": "Eu (⊥ c)", "relative_intensity": 5, "raman_active": false, "kinetic_energy": "F 56%, Li 28%, Ti 16%", "motion": "bends TiF₆ groups"}, {"frequency_cm-1": 222, "symmetry": "B1u", "relative_intensity": null, "raman_active": false, "kinetic_energy": "F 74%, Li 24%", "motion": "bends TiF₆ groups"}, {"frequency_cm-1": 231, "symmetry": "Eu (⊥ c)", "relative_intensity": 9, "raman_active": false, "kinetic_energy": "F 95%", "motion": "bends TiF₆ groups"}, {"frequency_cm-1": 243, "symmetry": "Eu (⊥ c)", "relative_intensity": 50, "raman_active": false, "kinetic_energy": "F 65%, Ti 21%", "motion": "bends TiF₆ groups"}, {"frequency_cm-1": 246, "symmetry": "Eg", "relative_intensity": null, "raman_active": true, "kinetic_energy": "Li 71%, F 29%"}, {"frequency_cm-1": 264, "symmetry": "A2u (∥ c)", "relative_intensity": 9, "raman_active": false, "kinetic_energy": "F 92%", "motion": "bends TiF₆ groups"}, {"frequency_cm-1": 284, "symmetry": "B1u", "relative_intensity": null, "raman_active": false, "kinetic_energy": "F 63%, Li 27%", "motion": "bends TiF₆ groups"}, {"frequency_cm-1": 292, "symmetry": "Eg", "relative_intensity": null, "raman_active": true, "kinetic_energy": "F 74%, Li 26%", "motion": "bends TiF₆ groups"}, {"frequency_cm-1": 294, "symmetry": "B1g", "relative_intensity": null, "raman_active": true, "kinetic_energy": "F 100%", "motion": "bends TiF₆ groups"}, {"frequency_cm-1": 297, "symmetry": "A2u (∥ c)", "relative_intensity": 58, "raman_active": false, "kinetic_energy": "F 49%, Li 35%, Ti 16%", "motion": "bends TiF₆ groups"}, {"frequency_cm-1": 308, "symmetry": "A2g", "relative_intensity": null, "raman_active": false, "kinetic_energy": "F 100%", "motion": "bends TiF₆ groups"}, {"frequency_cm-1": 311, "symmetry": "Eu (⊥ c)", "relative_intensity": 45, "raman_active": false, "kinetic_energy": "Li 63%, F 27%"}, {"frequency_cm-1": 313, "symmetry": "A1g", "relative_intensity": null, "raman_active": true, "kinetic_energy": "F 96%", "motion": "bends TiF₆ groups"}, {"frequency_cm-1": 318, "symmetry": "B2g", "relative_intensity": null, "raman_active": true, "kinetic_energy": "F 91%", "motion": "bends TiF₆ groups"}, {"frequency_cm-1": 320, "symmetry": "Eg", "relative_intensity": null, "raman_active": true, "kinetic_energy": "Li 88%"}, {"frequency_cm-1": 329, "symmetry": "Eu (⊥ c)", "relative_intensity": 20, "raman_active": false, "kinetic_energy": "Li 62%, F 33%"}, {"frequency_cm-1": 365, "symmetry": "A2u (∥ c)", "relative_intensity": 13, "raman_active": false, "kinetic_energy": "Li 44%, F 44%"}, {"frequency_cm-1": 369, "symmetry": "B1u", "relative_intensity": null, "raman_active": false, "kinetic_energy": "F 55%, Li 42%"}, {"frequency_cm-1": 390, "symmetry": "A1g", "relative_intensity": null, "raman_active": true, "kinetic_energy": "Li 85%"}, {"frequency_cm-1": 443, "symmetry": "B2g", "relative_intensity": null, "raman_active": true, "kinetic_energy": "F 59%, Li 41%"}, {"frequency_cm-1": 485, "symmetry": "Eg", "relative_intensity": null, "raman_active": true, "kinetic_energy": "F 96%", "motion": "stretches Ti–F antisymmetrically"}, {"frequency_cm-1": 495, "symmetry": "A1g", "relative_intensity": null, "raman_active": true, "kinetic_energy": "F 89%", "motion": "stretches Ti–F antisymmetrically"}, {"frequency_cm-1": 525, "symmetry": "Eu (⊥ c)", "relative_intensity": 100, "raman_active": false, "kinetic_energy": "F 56%, Ti 42%", "motion": "stretches Ti–F antisymmetrically"}, {"frequency_cm-1": 530, "symmetry": "B2g", "relative_intensity": null, "raman_active": true, "kinetic_energy": "F 59%, Li 41%"}, {"frequency_cm-1": 558, "symmetry": "A2u (∥ c)", "relative_intensity": 49, "raman_active": false, "kinetic_energy": "F 51%, Ti 44%", "motion": "stretches Ti–F antisymmetrically"}, {"frequency_cm-1": 578, "symmetry": "Eu (⊥ c)", "relative_intensity": 12, "raman_active": false, "kinetic_energy": "F 48%, Ti 40%", "motion": "stretches Ti–F antisymmetrically"}, {"frequency_cm-1": 611, "symmetry": "A1g", "relative_intensity": null, "raman_active": true, "kinetic_energy": "F 100%", "motion": "stretches Ti–F symmetrically"}, {"frequency_cm-1": 623, "symmetry": "B2g", "relative_intensity": null, "raman_active": true, "kinetic_energy": "F 92%", "motion": "stretches Ti–F symmetrically"}, {"frequency_cm-1": 710, "symmetry": "B1u", "relative_intensity": null, "raman_active": false, "kinetic_energy": "Ti 47%, F 47%", "motion": "stretches Ti–F antisymmetrically"}]}, "structure": {"cell": {"a": 4.623, "c": 8.876}, "sites": [["Li", "4e", 0, 0, 0.3384], ["Ti", "2a", 0, 0, 0], ["F", "4f", 0.2874, 0.2874, 0], ["F", "8j", 0.3056, 0.3056, 0.3452]], "relaxed_in": "r²SCAN", "starting_structure": "a measured one from the Crystallography Open Database"}, "ground_state": {"method": "r²SCAN", "program": "dft", "energy_above_hull_meV_per_atom": 0, "magnetic_order": "none"}, "notes_on_the_results": {"notes": ["The Born charges, as means over directions and each element's atoms, are 1.19 for Li, 4.42 for Ti and −1.13 for F. A line's dipole needn't follow from the mean Born charges, since their principal values run from −2.08 to −0.64 for F."]}, "run_times": {"this_property": ["r²SCAN DFPT Γ-point phonons, permittivity and Born charges with their ground state (18 atoms, 75 k-points, further k-points of its own for the field's response): 23 s on 16 vCPUs (AMD EPYC)."]}}